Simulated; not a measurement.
{"formula": "CuNiSbS3", "space_group": "P2_12_12_1", "property": "point defect", "of": {"defect": "Mg on Cu's site"}, "method": {"name": "r²SCAN supercell at one k-point, searched from several starting structures in PBEsol, corrected for its size, and set against HSE06's band edges", "program": "VASP 6.6.1, with our DFT code for the band edges and the permittivity, and pydefect 0.10.1 for the correction", "known_error": "Twenty donors' levels were 0.15 eV from measured ones on average, but the seven deeper than 0.1 eV were 0.4 off and the worst 1.4; formation energies were 0.5 eV off for Schottky and Frenkel pairs, nearly all in halides, and a like calculation of neutral oxygen vacancies was 0.8 eV off."}, "notes": ["Only the nearest neighbours are listed, so longer bonds may be left out.", "The remaining notes are on the crystal's structure and ground state.", "r²SCAN puts Cu's and Ag's filled d levels too high, so such a compound's gap is typically 0.6 to 1.1 eV too narrow, and can close."], "caution": "Some of these results are doubtful; see the notes after them.", "values": {"host_band_gap_eV": 1.42, "stable_charges": [1, 0], "transition_levels": [{"charges": "+1/0", "above_valence_band_eV": 1.41, "below_conduction_band_eV": 0.01, "kind": "shallow donor"}], "formation_energy_with_fermi_level_at_valence_band_top_eV": {"+1": 0.02, "0": 1.43}, "formation_energy_with_fermi_level_in_mid_gap_eV": 0.73, "growth_for_these_energies": {"favours_the_defect": "most", "chemical_potentials_from_elements_at_0_K_eV": {"Mg": -2.88, "Cu": -0.32}, "in_equilibrium_with": ["solid NiSbS from the Materials Project", "solid MgS from the Materials Project", "solid NiS", "solid MgSb₂S₄ (structure by analogy)"]}}, "structure": {"cell": {"a": 4.907, "b": 7.44, "c": 12.326}, "sites": [["Cu", "4a", 0.0201, 0.1209, 0.4366], ["Ni", "4a", 0.0081, 0.6291, 0.7488], ["Sb", "4a", 0.0458, 0.1275, 0.1331], ["S", "4a", 0.2146, 0.1253, 0.9094], ["S", "4a", 0.223, 0.6296, 0.9075], ["S", "4a", 0.2191, 0.3768, 0.7045]], "relaxed_in": "r²SCAN", "starting_structure": "a calculated one from the Materials Project"}, "ground_state": {"method": "r²SCAN", "program": "our DFT code", "energy_above_hull_meV_per_atom": 0, "magnetic_order": "none"}, "notes_on_the_results": {"notes": ["Charges from +1 to −1 were calculated, in a supercell of 96 atoms whose images lie 12.3 Å apart. There, at one mean-value k-point, away from Γ, VASP relaxed ten defect structures with PBEsol, and then, with r²SCAN, the best at each charge that the defect held. A relaxation stops, often at its first step in the second functional, once it is predicted to gain under 4 meV more in the first or 8 meV in the second, and that gain is counted. One that runs out of steps may have up to 50 meV left. The size correction (after Kumagai and Oba) uses a static permittivity of 22 to 29 by axis, from our DFT code's perturbation theory with r²SCAN. That functional gives this crystal a direct gap of only 0.50 eV, so the permittivity is a rough one, from a coarse k-mesh that avoids the points of high symmetry.", "Aligned by the mean electrostatic potential, HSE06's valence-band top lies 0.59 eV below r²SCAN's, and its conduction-band bottom 0.35 eV above r²SCAN's, whose gap is 0.48 eV with the supercell's settings. These values leave out spin–orbit coupling, which narrows the ground state's gap by 0.02 eV. Unless it is said below, a deep level stays put while those edges move, so its depth changes by that edge's shift.", "The level (+1/0) is shallow: no deeper state of its electron was found by a search that began in PBEsol, and a hydrogen-like model with a calculated band mass of 0.62 free-electron masses binds it by roughly 0.013 eV.", "At a charge of +1, it has 4 S at 2.39 Å, where Cu had 4 S at 2.27 Å.", "This method can miss carriers that trap themselves on low-spin Co in its oxides, so it may miss one on Ni here, and a shallow level may in truth be deep. At a charge of −1 the extra electrons spread widely from each of the search's usual starting structures that settled in PBEsol, whose conduction band lies too low. So four distorted starting structures were relaxed again at a k-point where that band lies 0.23 eV higher. None gave a settled structure with those electrons localised in the gap. A DX centre isn't ruled out."]}, "run_times": {"this_property": ["Our DFT code, r²SCAN single point (24 atoms, 24 k-points): 29 s on 4 vCPUs (AMD EPYC).", "Our DFT code, HSE06 single point with band energies (24 atoms, 54 k-points, bands at 5 k-points): 7.3 min on 32 vCPUs (AMD EPYC).", "Our DFT code, r²SCAN single point with band energies (24 atoms, 48 k-points, bands at 4 k-points): 46 s on 4 vCPUs (AMD EPYC).", "Our DFT code, r²SCAN DFPT permittivity and Born charges with their ground state (24 atoms, 30 k-points): 20 min on 16 vCPUs (AMD EPYC).", "Our DFT code, r²SCAN DFPT Γ-point phonons with their ground state (24 atoms, 30 k-points): 3.2 h on 16 vCPUs (AMD EPYC).", "pydefect, finite-size charge corrections, 9 runs: 3 s each on 4 vCPUs (AMD EPYC), summing to 27 s.", "Its runs, timed or not, include those on the perfect crystal, and any on an element, but not those behind its hull of competing phases."]}}